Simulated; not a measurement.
{"series": "the vacancy at site 70 in a stack of Si₀.₇₅Ge₀.₂₅ on Si(001), and in stacks of the same bonding, by the lattice in the plane", "what_changes": "the lattice in the plane", "about": "These values are gathered from the members' own records, and the series may have further members that aren't given here. A pair of members is compared in the methods that have both. The methods disagree on it if two put it in opposite orders, each by more than any stated margin, and it's otherwise too close to tell if one is within that margin. Signs are counted likewise. A percentage is null where the mean size is within the margin. Agreement between methods doesn't show that they're right.", "quantities": [{"quantity": "the level +2/+1, in eV over the valence edge that each member names", "methods_and_checks": ["Plane-wave PAW DFT, with waves that fade out about a cutoff of 510 eV and end at 561, the one k-point (¼, ¼, ¼) and 0.01 eV of Gaussian smearing. The meta-GGA r²SCAN and the screened hybrid HSE06 each relaxed all the atoms, at a fixed lattice. Each cell is a periodic stack of 200 to 350 atoms or so, and a charge's images are corrected for in a model of layered dielectrics. Each charge has the lowest form that a search found near that site with the charge kept at the defect. Where a level lies outside the stack's gap, one of its charges is only metastable, and may lie several eV over a form that gives its carrier to the bands. A layer's band edges are calculated apart, in the same functional on a k-mesh, and lined up by the potential at its inner atoms. They are the bulk material's, and lack a thin layer's confinement, though a monolayer's are those of the lone sheet. A crystal's have r²SCAN's shift from spin–orbit coupling, which nothing else has, and a glass's lie in the tails of its bands. Against 10 measured levels of dangling bonds at Si and SiC under SiO₂, HSE06 was 0.58 eV off on average (28% of the gap). That failed our check, as it did no better between like cases than predicting no change. On Si its +1/0 levels were on average 0.31 eV too low (28%), and its 0/−1 levels 0.13 eV too high (12%). On SiC those of a C adatom over a second-layer C, which may not be the measured centre, were 2.01 eV too high (62%). Against 46 measured levels of main-group defects in bulk crystals, placed in the middle of such stacks' channels, HSE06 gave a value for 43, and was 0.13 eV off on average (7% of the gap). That missed our marks, but beat predicting no change between like cases. Against 24 measured levels of transition metals placed likewise, HSE06 was 0.18 eV off on average (13% of the gap). That passed our check. Against 7 measured valence offsets of heterojunctions, HSE06 was 0.12 eV off on average (23% of their size). That missed our marks, but beat predicting no change between like cases. HSE06's isotropic hyperfine couplings were a median of 22% from 9 measured ones. That missed our marks, but beat predicting no change between like cases."], "members": [{"member": "silicon's: a vacancy of Ge, 7.6 Å into the Si₀.₇₅Ge₀.₂₅ from interface 1, the (001) interface of Si₀.₇₅Ge₀.₂₅ under Si (at Ge70, which was bonded to two Ge and two Si), from the valence edge of Si₀.₇₅Ge₀.₂₅", "note": "In r²SCAN charge −2 lies 0.12 eV lower, by its relaxation alone, once the defect has moved to a site nearby, which isn't counted here.", "HSE06": -0.18, "HISS": -0.08, "TASK": -0.32, "r²SCAN": -0.27}, {"member": "the alloy's: a vacancy of Ge, 7.5 Å into the Si₀.₇₅Ge₀.₂₅ from interface 1, the (001) interface of Si₀.₇₅Ge₀.₂₅ under Si (at Ge70, which was bonded to two Ge and two Si), from the valence edge of Si₀.₇₅Ge₀.₂₅", "note": "In r²SCAN charge −2 lies 0.11 eV lower, by its relaxation alone, once the defect has moved to a site nearby, which isn't counted here.", "HSE06": -0.08, "HISS": 0.01, "TASK": -0.26, "r²SCAN": -0.2}], "agreement": {"margin": 0.05, "HISS against HSE06": {"on_each_member's_sign": {"agree": 1, "disagree": 0, "too_close_to_tell": 1}, "on_each_pair's_order": {"agree": 1, "disagree": 0}, "mean_difference": 0.095, "mean_absolute_difference_as_percent_of_the_mean_size": 73.1, "mean_absolute_difference_in_changes_between_members_as_percent_of_their_mean_size": 10.0}, "TASK against HSE06": {"on_each_member's_sign": {"agree": 2, "disagree": 0}, "on_each_pair's_order": {"agree": 1, "disagree": 0}, "mean_difference": -0.16, "mean_absolute_difference_as_percent_of_the_mean_size": 123.1, "mean_absolute_difference_in_changes_between_members_as_percent_of_their_mean_size": 40.0}, "r²SCAN against HSE06": {"on_each_member's_sign": {"agree": 2, "disagree": 0}, "on_each_pair's_order": {"agree": 1, "disagree": 0}, "mean_difference": -0.105, "mean_absolute_difference_as_percent_of_the_mean_size": 80.8, "mean_absolute_difference_in_changes_between_members_as_percent_of_their_mean_size": 30.0}}}, {"quantity": "the level +1/0, in eV over the valence edge that each member names", "methods_and_checks": ["Plane-wave PAW DFT, with waves that fade out about a cutoff of 510 eV and end at 561, the one k-point (¼, ¼, ¼) and 0.01 eV of Gaussian smearing. The meta-GGA r²SCAN and the screened hybrid HSE06 each relaxed all the atoms, at a fixed lattice. Each cell is a periodic stack of 200 to 350 atoms or so, and a charge's images are corrected for in a model of layered dielectrics. Each charge has the lowest form that a search found near that site with the charge kept at the defect. Where a level lies outside the stack's gap, one of its charges is only metastable, and may lie several eV over a form that gives its carrier to the bands. A layer's band edges are calculated apart, in the same functional on a k-mesh, and lined up by the potential at its inner atoms. They are the bulk material's, and lack a thin layer's confinement, though a monolayer's are those of the lone sheet. A crystal's have r²SCAN's shift from spin–orbit coupling, which nothing else has, and a glass's lie in the tails of its bands. Against 10 measured levels of dangling bonds at Si and SiC under SiO₂, HSE06 was 0.58 eV off on average (28% of the gap). That failed our check, as it did no better between like cases than predicting no change. On Si its +1/0 levels were on average 0.31 eV too low (28%), and its 0/−1 levels 0.13 eV too high (12%). On SiC those of a C adatom over a second-layer C, which may not be the measured centre, were 2.01 eV too high (62%). Against 46 measured levels of main-group defects in bulk crystals, placed in the middle of such stacks' channels, HSE06 gave a value for 43, and was 0.13 eV off on average (7% of the gap). That missed our marks, but beat predicting no change between like cases. Against 24 measured levels of transition metals placed likewise, HSE06 was 0.18 eV off on average (13% of the gap). That passed our check. Against 7 measured valence offsets of heterojunctions, HSE06 was 0.12 eV off on average (23% of their size). That missed our marks, but beat predicting no change between like cases. HSE06's isotropic hyperfine couplings were a median of 22% from 9 measured ones. That missed our marks, but beat predicting no change between like cases."], "members": [{"member": "silicon's: a vacancy of Ge, 7.6 Å into the Si₀.₇₅Ge₀.₂₅ from interface 1, the (001) interface of Si₀.₇₅Ge₀.₂₅ under Si (at Ge70, which was bonded to two Ge and two Si), from the valence edge of Si₀.₇₅Ge₀.₂₅", "note": "In r²SCAN charge −2 lies 0.12 eV lower, by its relaxation alone, once the defect has moved to a site nearby, which isn't counted here.", "HSE06": -0.11, "HISS": 0.11, "TASK": -0.21, "r²SCAN": -0.17}, {"member": "the alloy's: a vacancy of Ge, 7.5 Å into the Si₀.₇₅Ge₀.₂₅ from interface 1, the (001) interface of Si₀.₇₅Ge₀.₂₅ under Si (at Ge70, which was bonded to two Ge and two Si), from the valence edge of Si₀.₇₅Ge₀.₂₅", "note": "In r²SCAN charge −2 lies 0.11 eV lower, by its relaxation alone, once the defect has moved to a site nearby, which isn't counted here.", "HSE06": 0.07, "HISS": 0.34, "TASK": -0.08, "r²SCAN": -0.03}], "agreement": {"margin": 0.05, "HISS against HSE06": {"on_each_member's_sign": {"agree": 1, "disagree": 1}, "on_each_pair's_order": {"agree": 1, "disagree": 0}, "mean_difference": 0.245, "mean_absolute_difference_as_percent_of_the_mean_size": 272.2, "mean_absolute_difference_in_changes_between_members_as_percent_of_their_mean_size": 27.8}, "TASK against HSE06": {"on_each_member's_sign": {"agree": 1, "disagree": 1}, "on_each_pair's_order": {"agree": 1, "disagree": 0}, "mean_difference": -0.125, "mean_absolute_difference_as_percent_of_the_mean_size": 138.9, "mean_absolute_difference_in_changes_between_members_as_percent_of_their_mean_size": 27.8}, "r²SCAN against HSE06": {"on_each_member's_sign": {"agree": 1, "disagree": 0, "too_close_to_tell": 1}, "on_each_pair's_order": {"agree": 1, "disagree": 0}, "mean_difference": -0.08, "mean_absolute_difference_as_percent_of_the_mean_size": 88.9, "mean_absolute_difference_in_changes_between_members_as_percent_of_their_mean_size": 22.2}}}, {"quantity": "the level 0/−1, in eV over the valence edge that each member names", "methods_and_checks": ["Plane-wave PAW DFT, with waves that fade out about a cutoff of 510 eV and end at 561, the one k-point (¼, ¼, ¼) and 0.01 eV of Gaussian smearing. The meta-GGA r²SCAN and the screened hybrid HSE06 each relaxed all the atoms, at a fixed lattice. Each cell is a periodic stack of 200 to 350 atoms or so, and a charge's images are corrected for in a model of layered dielectrics. Each charge has the lowest form that a search found near that site with the charge kept at the defect. Where a level lies outside the stack's gap, one of its charges is only metastable, and may lie several eV over a form that gives its carrier to the bands. A layer's band edges are calculated apart, in the same functional on a k-mesh, and lined up by the potential at its inner atoms. They are the bulk material's, and lack a thin layer's confinement, though a monolayer's are those of the lone sheet. A crystal's have r²SCAN's shift from spin–orbit coupling, which nothing else has, and a glass's lie in the tails of its bands. Against 10 measured levels of dangling bonds at Si and SiC under SiO₂, HSE06 was 0.58 eV off on average (28% of the gap). That failed our check, as it did no better between like cases than predicting no change. On Si its +1/0 levels were on average 0.31 eV too low (28%), and its 0/−1 levels 0.13 eV too high (12%). On SiC those of a C adatom over a second-layer C, which may not be the measured centre, were 2.01 eV too high (62%). Against 46 measured levels of main-group defects in bulk crystals, placed in the middle of such stacks' channels, HSE06 gave a value for 43, and was 0.13 eV off on average (7% of the gap). That missed our marks, but beat predicting no change between like cases. Against 24 measured levels of transition metals placed likewise, HSE06 was 0.18 eV off on average (13% of the gap). That passed our check. Against 7 measured valence offsets of heterojunctions, HSE06 was 0.12 eV off on average (23% of their size). That missed our marks, but beat predicting no change between like cases. HSE06's isotropic hyperfine couplings were a median of 22% from 9 measured ones. That missed our marks, but beat predicting no change between like cases."], "members": [{"member": "silicon's: a vacancy of Ge, 7.6 Å into the Si₀.₇₅Ge₀.₂₅ from interface 1, the (001) interface of Si₀.₇₅Ge₀.₂₅ under Si (at Ge70, which was bonded to two Ge and two Si), from the valence edge of Si₀.₇₅Ge₀.₂₅", "note": "In r²SCAN charge −2 lies 0.12 eV lower, by its relaxation alone, once the defect has moved to a site nearby, which isn't counted here.", "HSE06": 0.47, "HISS": 0.61, "TASK": 0.34, "r²SCAN": 0.26}, {"member": "the alloy's: a vacancy of Ge, 7.5 Å into the Si₀.₇₅Ge₀.₂₅ from interface 1, the (001) interface of Si₀.₇₅Ge₀.₂₅ under Si (at Ge70, which was bonded to two Ge and two Si), from the valence edge of Si₀.₇₅Ge₀.₂₅", "note": "In r²SCAN charge −2 lies 0.11 eV lower, by its relaxation alone, once the defect has moved to a site nearby, which isn't counted here.", "HSE06": 0.44, "HISS": 0.59, "TASK": 0.31, "r²SCAN": 0.25}], "agreement": {"margin": 0.05, "HISS against HSE06": {"on_each_member's_sign": {"agree": 2, "disagree": 0}, "on_each_pair's_order": {"agree": 0, "disagree": 0, "too_close_to_tell": 1}, "mean_difference": 0.145, "mean_absolute_difference_as_percent_of_the_mean_size": 31.9, "mean_absolute_difference_in_changes_between_members_as_percent_of_their_mean_size": null}, "TASK against HSE06": {"on_each_member's_sign": {"agree": 2, "disagree": 0}, "on_each_pair's_order": {"agree": 0, "disagree": 0, "too_close_to_tell": 1}, "mean_difference": -0.13, "mean_absolute_difference_as_percent_of_the_mean_size": 28.6, "mean_absolute_difference_in_changes_between_members_as_percent_of_their_mean_size": null}, "r²SCAN against HSE06": {"on_each_member's_sign": {"agree": 2, "disagree": 0}, "on_each_pair's_order": {"agree": 0, "disagree": 0, "too_close_to_tell": 1}, "mean_difference": -0.2, "mean_absolute_difference_as_percent_of_the_mean_size": 44.0, "mean_absolute_difference_in_changes_between_members_as_percent_of_their_mean_size": null}}}, {"quantity": "the level −1/−2, in eV over the valence edge that each member names", "methods_and_checks": ["Plane-wave PAW DFT, with waves that fade out about a cutoff of 510 eV and end at 561, the one k-point (¼, ¼, ¼) and 0.01 eV of Gaussian smearing. The meta-GGA r²SCAN and the screened hybrid HSE06 each relaxed all the atoms, at a fixed lattice. Each cell is a periodic stack of 200 to 350 atoms or so, and a charge's images are corrected for in a model of layered dielectrics. Each charge has the lowest form that a search found near that site with the charge kept at the defect. Where a level lies outside the stack's gap, one of its charges is only metastable, and may lie several eV over a form that gives its carrier to the bands. A layer's band edges are calculated apart, in the same functional on a k-mesh, and lined up by the potential at its inner atoms. They are the bulk material's, and lack a thin layer's confinement, though a monolayer's are those of the lone sheet. A crystal's have r²SCAN's shift from spin–orbit coupling, which nothing else has, and a glass's lie in the tails of its bands. Against 10 measured levels of dangling bonds at Si and SiC under SiO₂, HSE06 was 0.58 eV off on average (28% of the gap). That failed our check, as it did no better between like cases than predicting no change. On Si its +1/0 levels were on average 0.31 eV too low (28%), and its 0/−1 levels 0.13 eV too high (12%). On SiC those of a C adatom over a second-layer C, which may not be the measured centre, were 2.01 eV too high (62%). Against 46 measured levels of main-group defects in bulk crystals, placed in the middle of such stacks' channels, HSE06 gave a value for 43, and was 0.13 eV off on average (7% of the gap). That missed our marks, but beat predicting no change between like cases. Against 24 measured levels of transition metals placed likewise, HSE06 was 0.18 eV off on average (13% of the gap). That passed our check. Against 7 measured valence offsets of heterojunctions, HSE06 was 0.12 eV off on average (23% of their size). That missed our marks, but beat predicting no change between like cases. HSE06's isotropic hyperfine couplings were a median of 22% from 9 measured ones. That missed our marks, but beat predicting no change between like cases."], "members": [{"member": "silicon's: a vacancy of Ge, 7.6 Å into the Si₀.₇₅Ge₀.₂₅ from interface 1, the (001) interface of Si₀.₇₅Ge₀.₂₅ under Si (at Ge70, which was bonded to two Ge and two Si), from the valence edge of Si₀.₇₅Ge₀.₂₅", "note": "In r²SCAN charge −2 lies 0.12 eV lower, by its relaxation alone, once the defect has moved to a site nearby, which isn't counted here.", "HSE06": 0.58, "HISS": 0.88, "TASK": 0.34, "r²SCAN": 0.34}, {"member": "the alloy's: a vacancy of Ge, 7.5 Å into the Si₀.₇₅Ge₀.₂₅ from interface 1, the (001) interface of Si₀.₇₅Ge₀.₂₅ under Si (at Ge70, which was bonded to two Ge and two Si), from the valence edge of Si₀.₇₅Ge₀.₂₅", "note": "In r²SCAN charge −2 lies 0.11 eV lower, by its relaxation alone, once the defect has moved to a site nearby, which isn't counted here.", "HSE06": 0.58, "HISS": 0.89, "TASK": 0.43, "r²SCAN": 0.38}], "agreement": {"margin": 0.05, "HISS against HSE06": {"on_each_member's_sign": {"agree": 2, "disagree": 0}, "on_each_pair's_order": {"agree": 0, "disagree": 0, "too_close_to_tell": 1}, "mean_difference": 0.305, "mean_absolute_difference_as_percent_of_the_mean_size": 52.6, "mean_absolute_difference_in_changes_between_members_as_percent_of_their_mean_size": null}, "TASK against HSE06": {"on_each_member's_sign": {"agree": 2, "disagree": 0}, "on_each_pair's_order": {"agree": 0, "disagree": 0, "too_close_to_tell": 1}, "mean_difference": -0.195, "mean_absolute_difference_as_percent_of_the_mean_size": 33.6, "mean_absolute_difference_in_changes_between_members_as_percent_of_their_mean_size": null}, "r²SCAN against HSE06": {"on_each_member's_sign": {"agree": 2, "disagree": 0}, "on_each_pair's_order": {"agree": 0, "disagree": 0, "too_close_to_tell": 1}, "mean_difference": -0.22, "mean_absolute_difference_as_percent_of_the_mean_size": 37.9, "mean_absolute_difference_in_changes_between_members_as_percent_of_their_mean_size": null}}}, {"quantity": "the formation energy of charge +2, in eV, with atoms exchanged with their elements and the Fermi level at the valence edge that each member names", "methods_and_checks": ["Plane-wave PAW DFT, with waves that fade out about a cutoff of 510 eV and end at 561, the one k-point (¼, ¼, ¼) and 0.01 eV of Gaussian smearing. The meta-GGA r²SCAN and the screened hybrid HSE06 each relaxed all the atoms, at a fixed lattice. Each cell is a periodic stack of 200 to 350 atoms or so, and a charge's images are corrected for in a model of layered dielectrics. Each charge has the lowest form that a search found near that site with the charge kept at the defect. Where a level lies outside the stack's gap, one of its charges is only metastable, and may lie several eV over a form that gives its carrier to the bands. A layer's band edges are calculated apart, in the same functional on a k-mesh, and lined up by the potential at its inner atoms. They are the bulk material's, and lack a thin layer's confinement, though a monolayer's are those of the lone sheet. A crystal's have r²SCAN's shift from spin–orbit coupling, which nothing else has, and a glass's lie in the tails of its bands. Against 10 measured levels of dangling bonds at Si and SiC under SiO₂, HSE06 was 0.58 eV off on average (28% of the gap). That failed our check, as it did no better between like cases than predicting no change. On Si its +1/0 levels were on average 0.31 eV too low (28%), and its 0/−1 levels 0.13 eV too high (12%). On SiC those of a C adatom over a second-layer C, which may not be the measured centre, were 2.01 eV too high (62%). Against 46 measured levels of main-group defects in bulk crystals, placed in the middle of such stacks' channels, HSE06 gave a value for 43, and was 0.13 eV off on average (7% of the gap). That missed our marks, but beat predicting no change between like cases. Against 24 measured levels of transition metals placed likewise, HSE06 was 0.18 eV off on average (13% of the gap). That passed our check. Against 7 measured valence offsets of heterojunctions, HSE06 was 0.12 eV off on average (23% of their size). That missed our marks, but beat predicting no change between like cases. HSE06's isotropic hyperfine couplings were a median of 22% from 9 measured ones. That missed our marks, but beat predicting no change between like cases."], "members": [{"member": "silicon's: a vacancy of Ge, 7.6 Å into the Si₀.₇₅Ge₀.₂₅ from interface 1, the (001) interface of Si₀.₇₅Ge₀.₂₅ under Si (at Ge70, which was bonded to two Ge and two Si), from the valence edge of Si₀.₇₅Ge₀.₂₅", "note": "In r²SCAN charge −2 lies 0.12 eV lower, by its relaxation alone, once the defect has moved to a site nearby, which isn't counted here.", "HSE06": 3.82, "HISS": 4.16, "r²SCAN": 3.8}, {"member": "the alloy's: a vacancy of Ge, 7.5 Å into the Si₀.₇₅Ge₀.₂₅ from interface 1, the (001) interface of Si₀.₇₅Ge₀.₂₅ under Si (at Ge70, which was bonded to two Ge and two Si), from the valence edge of Si₀.₇₅Ge₀.₂₅", "note": "In r²SCAN charge −2 lies 0.11 eV lower, by its relaxation alone, once the defect has moved to a site nearby, which isn't counted here.", "HSE06": 3.85, "HISS": 4.13, "r²SCAN": 3.84}], "agreement": {"margin": 0.05, "all methods": {"on_each_member's_sign": {"agree": 2, "disagree": 0}, "on_each_pair's_order": {"agree": 0, "disagree": 0, "too_close_to_tell": 1}}, "HISS against HSE06": {"on_each_member's_sign": {"agree": 2, "disagree": 0}, "on_each_pair's_order": {"agree": 0, "disagree": 0, "too_close_to_tell": 1}, "mean_difference": 0.31, "mean_absolute_difference_as_percent_of_the_mean_size": 8.1, "mean_absolute_difference_in_changes_between_members_as_percent_of_their_mean_size": null}, "r²SCAN against HSE06": {"on_each_member's_sign": {"agree": 2, "disagree": 0}, "on_each_pair's_order": {"agree": 0, "disagree": 0, "too_close_to_tell": 1}, "mean_difference": -0.015, "mean_absolute_difference_as_percent_of_the_mean_size": 0.4, "mean_absolute_difference_in_changes_between_members_as_percent_of_their_mean_size": null}}}, {"quantity": "the formation energy of charge +1, in eV, with atoms exchanged with their elements and the Fermi level at the valence edge that each member names", "methods_and_checks": ["Plane-wave PAW DFT, with waves that fade out about a cutoff of 510 eV and end at 561, the one k-point (¼, ¼, ¼) and 0.01 eV of Gaussian smearing. The meta-GGA r²SCAN and the screened hybrid HSE06 each relaxed all the atoms, at a fixed lattice. Each cell is a periodic stack of 200 to 350 atoms or so, and a charge's images are corrected for in a model of layered dielectrics. Each charge has the lowest form that a search found near that site with the charge kept at the defect. Where a level lies outside the stack's gap, one of its charges is only metastable, and may lie several eV over a form that gives its carrier to the bands. A layer's band edges are calculated apart, in the same functional on a k-mesh, and lined up by the potential at its inner atoms. They are the bulk material's, and lack a thin layer's confinement, though a monolayer's are those of the lone sheet. A crystal's have r²SCAN's shift from spin–orbit coupling, which nothing else has, and a glass's lie in the tails of its bands. Against 10 measured levels of dangling bonds at Si and SiC under SiO₂, HSE06 was 0.58 eV off on average (28% of the gap). That failed our check, as it did no better between like cases than predicting no change. On Si its +1/0 levels were on average 0.31 eV too low (28%), and its 0/−1 levels 0.13 eV too high (12%). On SiC those of a C adatom over a second-layer C, which may not be the measured centre, were 2.01 eV too high (62%). Against 46 measured levels of main-group defects in bulk crystals, placed in the middle of such stacks' channels, HSE06 gave a value for 43, and was 0.13 eV off on average (7% of the gap). That missed our marks, but beat predicting no change between like cases. Against 24 measured levels of transition metals placed likewise, HSE06 was 0.18 eV off on average (13% of the gap). That passed our check. Against 7 measured valence offsets of heterojunctions, HSE06 was 0.12 eV off on average (23% of their size). That missed our marks, but beat predicting no change between like cases. HSE06's isotropic hyperfine couplings were a median of 22% from 9 measured ones. That missed our marks, but beat predicting no change between like cases."], "members": [{"member": "silicon's: a vacancy of Ge, 7.6 Å into the Si₀.₇₅Ge₀.₂₅ from interface 1, the (001) interface of Si₀.₇₅Ge₀.₂₅ under Si (at Ge70, which was bonded to two Ge and two Si), from the valence edge of Si₀.₇₅Ge₀.₂₅", "note": "In r²SCAN charge −2 lies 0.12 eV lower, by its relaxation alone, once the defect has moved to a site nearby, which isn't counted here.", "HSE06": 3.64, "HISS": 4.08, "r²SCAN": 3.53}, {"member": "the alloy's: a vacancy of Ge, 7.5 Å into the Si₀.₇₅Ge₀.₂₅ from interface 1, the (001) interface of Si₀.₇₅Ge₀.₂₅ under Si (at Ge70, which was bonded to two Ge and two Si), from the valence edge of Si₀.₇₅Ge₀.₂₅", "note": "In r²SCAN charge −2 lies 0.11 eV lower, by its relaxation alone, once the defect has moved to a site nearby, which isn't counted here.", "HSE06": 3.76, "HISS": 4.15, "r²SCAN": 3.64}], "agreement": {"margin": 0.05, "all methods": {"on_each_member's_sign": {"agree": 2, "disagree": 0}, "on_each_pair's_order": {"agree": 1, "disagree": 0}}, "HISS against HSE06": {"on_each_member's_sign": {"agree": 2, "disagree": 0}, "on_each_pair's_order": {"agree": 1, "disagree": 0}, "mean_difference": 0.415, "mean_absolute_difference_as_percent_of_the_mean_size": 11.2, "mean_absolute_difference_in_changes_between_members_as_percent_of_their_mean_size": 41.7}, "r²SCAN against HSE06": {"on_each_member's_sign": {"agree": 2, "disagree": 0}, "on_each_pair's_order": {"agree": 1, "disagree": 0}, "mean_difference": -0.115, "mean_absolute_difference_as_percent_of_the_mean_size": 3.1, "mean_absolute_difference_in_changes_between_members_as_percent_of_their_mean_size": 8.3}}}, {"quantity": "the formation energy of charge 0, in eV, with atoms exchanged with their elements", "methods_and_checks": ["Plane-wave PAW DFT, with waves that fade out about a cutoff of 510 eV and end at 561, the one k-point (¼, ¼, ¼) and 0.01 eV of Gaussian smearing. The meta-GGA r²SCAN and the screened hybrid HSE06 each relaxed all the atoms, at a fixed lattice. Each cell is a periodic stack of 200 to 350 atoms or so, and a charge's images are corrected for in a model of layered dielectrics. Each charge has the lowest form that a search found near that site with the charge kept at the defect. Where a level lies outside the stack's gap, one of its charges is only metastable, and may lie several eV over a form that gives its carrier to the bands. A layer's band edges are calculated apart, in the same functional on a k-mesh, and lined up by the potential at its inner atoms. They are the bulk material's, and lack a thin layer's confinement, though a monolayer's are those of the lone sheet. A crystal's have r²SCAN's shift from spin–orbit coupling, which nothing else has, and a glass's lie in the tails of its bands. Against 10 measured levels of dangling bonds at Si and SiC under SiO₂, HSE06 was 0.58 eV off on average (28% of the gap). That failed our check, as it did no better between like cases than predicting no change. On Si its +1/0 levels were on average 0.31 eV too low (28%), and its 0/−1 levels 0.13 eV too high (12%). On SiC those of a C adatom over a second-layer C, which may not be the measured centre, were 2.01 eV too high (62%). Against 46 measured levels of main-group defects in bulk crystals, placed in the middle of such stacks' channels, HSE06 gave a value for 43, and was 0.13 eV off on average (7% of the gap). That missed our marks, but beat predicting no change between like cases. Against 24 measured levels of transition metals placed likewise, HSE06 was 0.18 eV off on average (13% of the gap). That passed our check. Against 7 measured valence offsets of heterojunctions, HSE06 was 0.12 eV off on average (23% of their size). That missed our marks, but beat predicting no change between like cases. HSE06's isotropic hyperfine couplings were a median of 22% from 9 measured ones. That missed our marks, but beat predicting no change between like cases."], "members": [{"member": "silicon's: a vacancy of Ge, 7.6 Å into the Si₀.₇₅Ge₀.₂₅ from interface 1, the (001) interface of Si₀.₇₅Ge₀.₂₅ under Si (at Ge70, which was bonded to two Ge and two Si), from the valence edge of Si₀.₇₅Ge₀.₂₅", "note": "In r²SCAN charge −2 lies 0.12 eV lower, by its relaxation alone, once the defect has moved to a site nearby, which isn't counted here.", "HSE06": 3.53, "HISS": 4.19, "r²SCAN": 3.35}, {"member": "the alloy's: a vacancy of Ge, 7.5 Å into the Si₀.₇₅Ge₀.₂₅ from interface 1, the (001) interface of Si₀.₇₅Ge₀.₂₅ under Si (at Ge70, which was bonded to two Ge and two Si), from the valence edge of Si₀.₇₅Ge₀.₂₅", "note": "In r²SCAN charge −2 lies 0.11 eV lower, by its relaxation alone, once the defect has moved to a site nearby, which isn't counted here.", "HSE06": 3.84, "HISS": 4.48, "r²SCAN": 3.61}], "agreement": {"margin": 0.05, "all methods": {"on_each_member's_sign": {"agree": 2, "disagree": 0}, "on_each_pair's_order": {"agree": 1, "disagree": 0}}, "HISS against HSE06": {"on_each_member's_sign": {"agree": 2, "disagree": 0}, "on_each_pair's_order": {"agree": 1, "disagree": 0}, "mean_difference": 0.65, "mean_absolute_difference_as_percent_of_the_mean_size": 17.6, "mean_absolute_difference_in_changes_between_members_as_percent_of_their_mean_size": 6.5}, "r²SCAN against HSE06": {"on_each_member's_sign": {"agree": 2, "disagree": 0}, "on_each_pair's_order": {"agree": 1, "disagree": 0}, "mean_difference": -0.205, "mean_absolute_difference_as_percent_of_the_mean_size": 5.6, "mean_absolute_difference_in_changes_between_members_as_percent_of_their_mean_size": 16.1}}}, {"quantity": "the formation energy of charge −1, in eV, with atoms exchanged with their elements and the Fermi level at the valence edge that each member names", "methods_and_checks": ["Plane-wave PAW DFT, with waves that fade out about a cutoff of 510 eV and end at 561, the one k-point (¼, ¼, ¼) and 0.01 eV of Gaussian smearing. The meta-GGA r²SCAN and the screened hybrid HSE06 each relaxed all the atoms, at a fixed lattice. Each cell is a periodic stack of 200 to 350 atoms or so, and a charge's images are corrected for in a model of layered dielectrics. Each charge has the lowest form that a search found near that site with the charge kept at the defect. Where a level lies outside the stack's gap, one of its charges is only metastable, and may lie several eV over a form that gives its carrier to the bands. A layer's band edges are calculated apart, in the same functional on a k-mesh, and lined up by the potential at its inner atoms. They are the bulk material's, and lack a thin layer's confinement, though a monolayer's are those of the lone sheet. A crystal's have r²SCAN's shift from spin–orbit coupling, which nothing else has, and a glass's lie in the tails of its bands. Against 10 measured levels of dangling bonds at Si and SiC under SiO₂, HSE06 was 0.58 eV off on average (28% of the gap). That failed our check, as it did no better between like cases than predicting no change. On Si its +1/0 levels were on average 0.31 eV too low (28%), and its 0/−1 levels 0.13 eV too high (12%). On SiC those of a C adatom over a second-layer C, which may not be the measured centre, were 2.01 eV too high (62%). Against 46 measured levels of main-group defects in bulk crystals, placed in the middle of such stacks' channels, HSE06 gave a value for 43, and was 0.13 eV off on average (7% of the gap). That missed our marks, but beat predicting no change between like cases. Against 24 measured levels of transition metals placed likewise, HSE06 was 0.18 eV off on average (13% of the gap). That passed our check. Against 7 measured valence offsets of heterojunctions, HSE06 was 0.12 eV off on average (23% of their size). That missed our marks, but beat predicting no change between like cases. HSE06's isotropic hyperfine couplings were a median of 22% from 9 measured ones. That missed our marks, but beat predicting no change between like cases."], "members": [{"member": "silicon's: a vacancy of Ge, 7.6 Å into the Si₀.₇₅Ge₀.₂₅ from interface 1, the (001) interface of Si₀.₇₅Ge₀.₂₅ under Si (at Ge70, which was bonded to two Ge and two Si), from the valence edge of Si₀.₇₅Ge₀.₂₅", "note": "In r²SCAN charge −2 lies 0.12 eV lower, by its relaxation alone, once the defect has moved to a site nearby, which isn't counted here.", "HSE06": 4.0, "HISS": 4.8, "r²SCAN": 3.62}, {"member": "the alloy's: a vacancy of Ge, 7.5 Å into the Si₀.₇₅Ge₀.₂₅ from interface 1, the (001) interface of Si₀.₇₅Ge₀.₂₅ under Si (at Ge70, which was bonded to two Ge and two Si), from the valence edge of Si₀.₇₅Ge₀.₂₅", "note": "In r²SCAN charge −2 lies 0.11 eV lower, by its relaxation alone, once the defect has moved to a site nearby, which isn't counted here.", "HSE06": 4.28, "HISS": 5.07, "r²SCAN": 3.86}], "agreement": {"margin": 0.05, "all methods": {"on_each_member's_sign": {"agree": 2, "disagree": 0}, "on_each_pair's_order": {"agree": 1, "disagree": 0}}, "HISS against HSE06": {"on_each_member's_sign": {"agree": 2, "disagree": 0}, "on_each_pair's_order": {"agree": 1, "disagree": 0}, "mean_difference": 0.795, "mean_absolute_difference_as_percent_of_the_mean_size": 19.2, "mean_absolute_difference_in_changes_between_members_as_percent_of_their_mean_size": 3.6}, "r²SCAN against HSE06": {"on_each_member's_sign": {"agree": 2, "disagree": 0}, "on_each_pair's_order": {"agree": 1, "disagree": 0}, "mean_difference": -0.4, "mean_absolute_difference_as_percent_of_the_mean_size": 9.7, "mean_absolute_difference_in_changes_between_members_as_percent_of_their_mean_size": 14.3}}}, {"quantity": "the formation energy of charge −2, in eV, with atoms exchanged with their elements and the Fermi level at the valence edge that each member names", "methods_and_checks": ["Plane-wave PAW DFT, with waves that fade out about a cutoff of 510 eV and end at 561, the one k-point (¼, ¼, ¼) and 0.01 eV of Gaussian smearing. The meta-GGA r²SCAN and the screened hybrid HSE06 each relaxed all the atoms, at a fixed lattice. Each cell is a periodic stack of 200 to 350 atoms or so, and a charge's images are corrected for in a model of layered dielectrics. Each charge has the lowest form that a search found near that site with the charge kept at the defect. Where a level lies outside the stack's gap, one of its charges is only metastable, and may lie several eV over a form that gives its carrier to the bands. A layer's band edges are calculated apart, in the same functional on a k-mesh, and lined up by the potential at its inner atoms. They are the bulk material's, and lack a thin layer's confinement, though a monolayer's are those of the lone sheet. A crystal's have r²SCAN's shift from spin–orbit coupling, which nothing else has, and a glass's lie in the tails of its bands. Against 10 measured levels of dangling bonds at Si and SiC under SiO₂, HSE06 was 0.58 eV off on average (28% of the gap). That failed our check, as it did no better between like cases than predicting no change. On Si its +1/0 levels were on average 0.31 eV too low (28%), and its 0/−1 levels 0.13 eV too high (12%). On SiC those of a C adatom over a second-layer C, which may not be the measured centre, were 2.01 eV too high (62%). Against 46 measured levels of main-group defects in bulk crystals, placed in the middle of such stacks' channels, HSE06 gave a value for 43, and was 0.13 eV off on average (7% of the gap). That missed our marks, but beat predicting no change between like cases. Against 24 measured levels of transition metals placed likewise, HSE06 was 0.18 eV off on average (13% of the gap). That passed our check. Against 7 measured valence offsets of heterojunctions, HSE06 was 0.12 eV off on average (23% of their size). That missed our marks, but beat predicting no change between like cases. HSE06's isotropic hyperfine couplings were a median of 22% from 9 measured ones. That missed our marks, but beat predicting no change between like cases."], "members": [{"member": "silicon's: a vacancy of Ge, 7.6 Å into the Si₀.₇₅Ge₀.₂₅ from interface 1, the (001) interface of Si₀.₇₅Ge₀.₂₅ under Si (at Ge70, which was bonded to two Ge and two Si), from the valence edge of Si₀.₇₅Ge₀.₂₅", "note": "In r²SCAN charge −2 lies 0.12 eV lower, by its relaxation alone, once the defect has moved to a site nearby, which isn't counted here.", "HSE06": 4.58, "HISS": 5.69, "r²SCAN": 3.96}, {"member": "the alloy's: a vacancy of Ge, 7.5 Å into the Si₀.₇₅Ge₀.₂₅ from interface 1, the (001) interface of Si₀.₇₅Ge₀.₂₅ under Si (at Ge70, which was bonded to two Ge and two Si), from the valence edge of Si₀.₇₅Ge₀.₂₅", "note": "In r²SCAN charge −2 lies 0.11 eV lower, by its relaxation alone, once the defect has moved to a site nearby, which isn't counted here.", "HSE06": 4.86, "HISS": 5.96, "r²SCAN": 4.24}], "agreement": {"margin": 0.05, "all methods": {"on_each_member's_sign": {"agree": 2, "disagree": 0}, "on_each_pair's_order": {"agree": 1, "disagree": 0}}, "HISS against HSE06": {"on_each_member's_sign": {"agree": 2, "disagree": 0}, "on_each_pair's_order": {"agree": 1, "disagree": 0}, "mean_difference": 1.1, "mean_absolute_difference_as_percent_of_the_mean_size": 23.4, "mean_absolute_difference_in_changes_between_members_as_percent_of_their_mean_size": 3.6}, "r²SCAN against HSE06": {"on_each_member's_sign": {"agree": 2, "disagree": 0}, "on_each_pair's_order": {"agree": 1, "disagree": 0}, "mean_difference": -0.62, "mean_absolute_difference_as_percent_of_the_mean_size": 13.1, "mean_absolute_difference_in_changes_between_members_as_percent_of_their_mean_size": 0.0}}}]}